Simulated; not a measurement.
{"series": "desorption of a radical, as the crystal changes (reaction: Cl* → Cl(g); face: (0001)-2×2 with N adatoms; cover of the other sites: H; other atom's group: H)", "what_changes": "the crystal", "about": "These values are gathered from the members' own records, and the series may have further members that aren't given here. A pair of members is compared in the methods that have both. The methods disagree on it if two put it in opposite orders, each by more than any stated margin, and it's otherwise too close to tell if one is within that margin. Signs are counted likewise. A percentage is null where the mean size is within the margin. Agreement between methods doesn't show that they're right.", "quantities": [{"quantity": "the desorption energy, in eV", "methods_and_checks": ["Plane-wave PAW DFT on slabs in the DFT code, with no zero-point terms. A learned potential proposed the structures, r²SCAN+rVV10 converged them, and any other method is a single point on those. Too few measurements were found to check this sort of step. Against the measured barrier to methyl's desorption from GaAs(001), whose face and coverage needn't be ours, r²SCAN+rVV10 was 0.37 eV too low (19% of its size). On the same structures the error was 0.26 eV (13%) in HSE06-D3(BJ), 0.36 eV (18%) in rev-vdW-DF2, 0.74 eV (38%) in RPBE. RPBE has no dispersion term, so can put a state that dispersion binds, as it does a large adsorbed molecule, far too high. The methods' agreement is therefore also counted without it."], "members": [{"member": "AlN, at a surface Al atom", "r²SCAN+rVV10": 5.66, "HSE06-D3(BJ)": 5.73, "rev-vdW-DF2": 5.5, "RPBE": 5.02, "ωB97M-V": 5.95}, {"member": "GaN, at a surface Ga atom", "r²SCAN+rVV10": 5.02, "HSE06-D3(BJ)": 5.11, "rev-vdW-DF2": 4.82, "RPBE": 4.38}, {"member": "InN, at a surface In atom", "r²SCAN+rVV10": 4.05, "HSE06-D3(BJ)": 4.1, "rev-vdW-DF2": 3.77, "RPBE": 3.49}], "agreement": {"margin": 0.03, "all methods but RPBE": {"on_each_member's_sign": {"agree": 3, "disagree": 0}, "on_each_pair's_order": {"agree": 3, "disagree": 0}}, "all methods": {"on_each_member's_sign": {"agree": 3, "disagree": 0}, "on_each_pair's_order": {"agree": 3, "disagree": 0}}, "HSE06-D3(BJ) against r²SCAN+rVV10": {"on_each_member's_sign": {"agree": 3, "disagree": 0}, "on_each_pair's_order": {"agree": 3, "disagree": 0}, "mean_difference": 0.07, "mean_absolute_difference_as_percent_of_the_mean_size": 1.4, "mean_absolute_difference_in_changes_between_members_as_percent_of_their_mean_size": 2.5}, "rev-vdW-DF2 against r²SCAN+rVV10": {"on_each_member's_sign": {"agree": 3, "disagree": 0}, "on_each_pair's_order": {"agree": 3, "disagree": 0}, "mean_difference": -0.213, "mean_absolute_difference_as_percent_of_the_mean_size": 4.3, "mean_absolute_difference_in_changes_between_members_as_percent_of_their_mean_size": 7.5}, "RPBE against r²SCAN+rVV10": {"on_each_member's_sign": {"agree": 3, "disagree": 0}, "on_each_pair's_order": {"agree": 3, "disagree": 0}, "mean_difference": -0.613, "mean_absolute_difference_as_percent_of_the_mean_size": 12.5, "mean_absolute_difference_in_changes_between_members_as_percent_of_their_mean_size": 5.0}}}]}